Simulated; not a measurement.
{"formula": "CsSrP", "space_group": "P4/nmm", "property": "band gap under pressure", "method": {"name": "r²SCAN+rVV10, from cells of slightly less and more volume with the shape and atoms relaxed, at 0 K", "program": "dft", "known_error": "In our tests of r²SCAN on nine mostly stiff crystals without moments, the gap's dE/d ln V was on average 1.0 eV from the measured one and its dE/dP 7 meV per GPa, though a soft crystal's error per GPa can be many times that."}, "notes": ["The remaining notes are on the crystal's structure and ground state.", "The gap in r²SCAN+rVV10 is typically 20 to 30% too narrow, by our tests."], "caution": "Some of these results are doubtful; see the notes after them.", "structure": {"origin_choice": 2, "cell": {"a": 5.332, "c": 8.052}, "sites": [["Cs", "2c", 0.25, 0.25, 0.3813], ["Sr", "2a", 0.75, 0.25, 0], ["P", "2c", 0.25, 0.25, 0.817]], "relaxed_in": "r²SCAN+rVV10", "starting_structure": "a calculated one from the Open Quantum Materials Database"}, "values": {"gap_slope_with_pressure_meV_per_GPa": null, "gap_slope_with_log_volume_eV": null, "least_direct_gap_slope_with_log_volume_eV": null, "hydrostatic_bulk_modulus_GPa": 21.6}, "ground_state": {"method": "r²SCAN+rVV10", "program": "dft", "energy_above_hull_meV_per_atom": 0, "band_gap_eV": 1.63, "magnetic_order": "none"}, "notes_on_the_results": {"notes": ["With 2% less and more volume (steps of 0.02 in ln V), and the shape and atoms relaxed, the pressure changes by +0.45 and −0.41 GPa, which is a bulk modulus of 21.6 GPa. Each 1% of volume changes a by 0.35% and c by 0.29%.", "The r²SCAN+rVV10 gap changes by −7 meV when squeezed and by −13 meV when stretched. Those make no single slope. The squeezed side alone gives a dE/d ln V of 0.37 eV and the stretched side −0.66, and neither counts as a result.", "The least direct gap changes by −18 meV when squeezed and by −4 meV when stretched. Those make no single slope. The squeezed side alone gives a dE/d ln V of 0.88 eV and the stretched side −0.18, and neither counts as a result."]}, "run_times": {"this_property": ["r²SCAN+rVV10 relaxation in a fixed cell, 5 runs (6 atoms, 245 k-points): from 6 s (1 step) to 15 s (3 steps) on 16 vCPUs (Intel Xeon), summing to 48 s.", "r²SCAN+rVV10 single point with band energies, 3 runs (6 atoms, 36 k-points, bands at 30 k-points): 11 s each on 4 vCPUs (Intel Xeon), summing to 33 s.", "Together these used 15 vCPU-minutes."]}}